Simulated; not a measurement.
{"formula": "Ca8As5Br", "space_group": "I-4", "property": "relaxed structure and formation energy", "method": {"name": "r²SCAN+rVV10", "program": "dft"}, "notes": ["A learned potential took the relaxation's first steps, and DFT finished it. No distortion of lower symmetry was looked for, except any that an order of spins or orbitals brings, so the crystal may be unstable against one.", "The hull is built from a list of measured and predicted phases of these elements, in the same method. Most of those were relaxed by a learned potential and then loosely by DFT, which in a few left the potential's cell as it was.", "A label such as Ca1 counts that element's sites, in the structure's order.", "The formation energy is relative to fcc Ca, grey As and solid Br₂.", "Our list of phases has no other structure of this formula, so none was compared.", "The gap in r²SCAN+rVV10 is typically 20 to 30% too narrow, by our tests."], "structure": {"cell": {"a": 8.936, "c": 8.911}, "sites": [["Ca", "8g", 0.0718, 0.3109, 0.9301], ["Ca", "8g", 0.0725, 0.1683, 0.3056], ["As", "2a", 0, 0, 0], ["As", "8g", 0.1333, 0.2489, 0.6182], ["Br", "2c", 0, 0.5, 0.25]], "relaxed_in": "r²SCAN+rVV10", "before_relaxation": {"source": "a calculated one from the Alexandria database", "space_group": "I-4", "cell": {"a": 9.028, "c": 9.005}, "sites": [["Ca", "8g", 0.0708, 0.3095, 0.9286], ["Ca", "8g", 0.0716, 0.1692, 0.3067], ["As", "2a", 0, 0, 0], ["As", "8g", 0.1337, 0.2487, 0.6181], ["Br", "2c", 0, 0.5, 0.25]]}}, "values": {"formation_energy_eV_per_atom": -1.517, "energy_above_hull_meV_per_atom": 0, "cohesive_energy_eV_per_atom": 3.98, "band_gap_eV": 1.84, "gap_is_direct": true, "least_direct_gap_eV": 1.84, "density_g_per_cm3": 3.62, "volume_Å3_per_atom": 25.41, "magnetic_order": "none", "dimensions_of_bonding": 3, "is_polar": false, "nearest_neighbours_Å": {"Ca–As": 2.89, "Ca–Br": 3.07}, "neighbours": {"Ca1": "5 As at 2.89 to 3.32 Å, 1 Ca at 3.37 Å and 1 Br at 3.38 Å [CaAs₅Br octahedron, uneven bonds, angles 77 to 109°]", "Ca2": "5 As at 2.93 to 3.20 Å and 1 Br at 3.07 Å [CaAs₅Br octahedron, angles 80 to 110°]", "As1": "8 Ca (4 at 2.92 and 4 at 3.18 Å)", "As2": "8 Ca at 2.89 to 3.32 Å", "Br": "8 Ca (4 at 3.07 and 4 at 3.38 Å)"}, "shortest_distances_of_other_pairs_Å": {"Ca–Ca": 3.28}, "lowest_mixture_of_other_formulas": [{"formula": "Ca3As2", "space_group": "Pnma", "share_of_atoms": 0.714, "formation_energy_eV_per_atom": -1.382, "structure_is_from": "our own calculations"}, {"formula": "Ca2AsBr", "space_group": "C2/c", "share_of_atoms": 0.286, "formation_energy_eV_per_atom": -1.813, "structure_is_by_analogy": true}], "energy_above_that_mixture_meV_per_atom": -12}, "notes_on_the_results": {"notes": ["Through its 5 As and 1 Br, each Ca shares faces with 5 Ca, edges with 6 Ca, and corners with 15 Ca (Ca–As/Br–Ca 126 to 164°).", "The relaxed crystal is itself among the listed phases, one from Alexandria.", "No moments survive from a start with parallel spins.", "The band gap is direct, at Γ."], "on_the_method": {"known_error": "On compounds with a large volume per atom in our tests, it missed measured formation enthalpies by 0.06 eV per atom and volumes by 1.7% on average. Its competing phases and elements may have used any of our builds. Put on one zero, their energies agreed within 0.13 meV per atom in nine of ten, but about one magnetic run in fifty ended in another state."}}, "run_times": {"relaxation_and_ground_state": ["The learned potential PET-MAD, first guess at the structure, which DFT may not use (14 atoms): 9 s on 4 vCPUs (Intel Xeon).", "r²SCAN+rVV10 single point, 2 runs (14 atoms): 14 s (108 k-points) and 25 s (3×3×3 k-mesh, spin-polarised) on 4 vCPUs.", "r²SCAN+rVV10 relaxation (14 atoms, 3×3×3 k-mesh, 5 steps): 26 s on 4 vCPUs (Intel Xeon Platinum 8259CL).", "r²SCAN+rVV10 single point with band energies, 2 runs (14 atoms, 3×3×3 k-mesh): 20 s (bands at 9 k-points) and 35 s (bands at 44 k-points) on 4 vCPUs (Intel Xeon 6975P-C).", "Together these used 8.6 vCPU-minutes."]}}